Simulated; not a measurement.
{"formula": "Tl5I4Br", "space_group": "Immm", "property": "spin–orbit splittings at the band edges", "method": {"name": "r²SCAN with spin–orbit coupling", "program": "dft", "known_error": "In our tests on 11 semiconductors with no atom heavier than tellurium, r²SCAN's split-off energies were typically 5% under the measured ones (in Carrier and Wei, arXiv:cond-mat/0403409), while its gaps are usually too narrow, and its spin splittings have had only one test against measurement (Sakano et al., arXiv:1205.3005)."}, "notes": ["The bands, and so the gap, were made self-consistent with spin–orbit coupling, with no atom moved.", "The crystal has an inversion, which with time reversal keeps every level twofold, so no band's spins are split.", "Coordinates of k are in the reciprocal axes of the conventional cell.", "The remaining notes are on the crystal's structure and ground state.", "Without spin–orbit coupling, the gap in r²SCAN+rVV10 of a halide of Tl or Pb is typically about 10% too narrow.", "With spin–orbit coupling a gap in r²SCAN+rVV10 is usually too narrow, so it needn't be nearer the real one than the gap without."], "structure": {"cell": {"a": 4.879, "b": 6.888, "c": 24.24}, "sites": [["Tl", "2a", 0, 0, 0], ["Tl", "4i", 0, 0, 0.2036], ["Tl", "4i", 0, 0, 0.4084], ["I", "4j", 0.5, 0, 0.1015], ["I", "4j", 0.5, 0, 0.3056], ["Br", "2d", 0.5, 0, 0.5]], "relaxed_in": "r²SCAN+rVV10", "starting_structure": "a calculated one from the Alexandria database"}, "values": {"r²SCAN_gap_without_the_coupling_eV": 2.29, "r²SCAN_gap_with_the_coupling_eV": 1.95, "valence_top_at": "zone-boundary point k = (0.5, 0.5, 0)", "conduction_bottom_at": "zone-boundary point k = (0, 0.5, 0.5)", "valence_spin_splitting_meV": 0, "valence_spin_splitting_coefficient_α_eV_Å": 0, "conduction_spin_splitting_meV": 0, "conduction_spin_splitting_coefficient_α_eV_Å": 0}, "ground_state": {"method": "r²SCAN+rVV10", "program": "dft", "energy_above_hull_meV_per_atom": 27, "magnetic_order": "none"}, "notes_on_the_results": {"notes": ["Without the coupling, neither edge is a threefold level that lies clear of the other bands, so no split-off energy is given."]}, "run_times": {"this_property": ["r²SCAN single point, 2 runs (10 atoms): 8 s (25 k-points) and 14 s (96 k-points) on 4 vCPUs (Intel Xeon).", "r²SCAN single point with band energies, 2 runs (10 atoms, 25 k-points): 14 s (bands at 15 k-points) and 20 s (bands at 37 k-points) on 4 vCPUs (Intel Xeon).", "r²SCAN+SOC single point with band energies (10 atoms, 25 k-points, with a search for the band edges over many further k-points): 7 s on 16 vCPUs (AMD EPYC).", "Together these used 5.6 vCPU-minutes."]}}